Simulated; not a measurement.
{"what": "Modifying a surface, as before an etch: O replaced by 2 Cl, on bare α-Al₂O₃(0001)", "coverage": "1 exchange in the cell, which is 0.7 per nm², or 1/7 for each (1×1) cell of the unreconstructed face", "series": "The coverage changes, through 1, 4, 7 and 10 in the cell.", "method": "Plane-wave PAW DFT in our DFT code, with a smooth cutoff centred on 570 eV, a Γ-centred 2×2 mesh, a dipole correction, and Gaussian smearing of 0.02 eV, extrapolated to zero. Slabs and gases were relaxed in r²SCAN+rVV10. RPBE, rev-vdW-DF2 and HSE06 are single points on the r²SCAN+rVV10 structures and lattice, and of those only rev-vdW-DF2 has dispersion. The cell keeps the untreated lattice, so a modified layer can be strained. Energies have no zero-point, thermal or spin–orbit terms, and none is a barrier. Each slab's energy had a search for lower electronic states, spin-polarised ones included (a lighter one in HSE06). Each gas is the lowest of a few shapes, in each functional's own lowest spin, which needn't be the measured ground state.", "starting_surface": "Al₅₆O₈₄, over 137.0 Å². The slab was cut from the bulk crystal, with 4 Al–O₃–Al layers, of which the lowest is held. Its back is bare and relaxed.", "search": "Basin hopping with short anneals, on the learned potentials PET-MAD-XS and PET-MAD-S (1.6), which have no spin, tried 5,514 structures, with the added atoms on the surface, in its bonds and beneath it. The lowest structures at a neighbouring coverage (after a further search) and with other added elements were also tried here, first on a learned potential. The surface's own atoms could move, but none was added or lost beyond the exchange, which fixes only the net composition. A structure didn't count if a molecule had come off, if two like added atoms had bonded, if one lay among the held atoms, or if it stood over 6 Å above the starting top. DFT calculated 7 of them and relaxed 6, with PET-MAD-S choosing the optimiser's steps. The lowest in this cell needn't be the real surface's form, nor one that it can reach.", "known_errors": "This surface's values haven't been checked against measurements. On elemental metals, r²SCAN+rVV10 overbound 14 measured adatoms by a mean 12% of their bonds (0.41 eV), and RPBE erred by 5%. Against nine measured enthalpies of reactions among main-group gases, the bare electronic energies were off by a mean 2% (0.16 eV) in r²SCAN+rVV10, 8% in RPBE, 5% in rev-vdW-DF2 and 2% in HSE06. Against four of tungsten's fluorides, which also lack spin–orbit coupling, r²SCAN+rVV10 overbound by a mean 7% (0.9 eV). Removal energies haven't been checked against measurements, and aren't etch rates. They can jump by several eV between coverages, with how well the hole heals. Of about 1,600 whose remaining atoms another calculation also reached, a fifth were over 10% lower with the rest in its lowest known form. RPBE's removal energies can be far below the others'. In one test each on Si, TiN and HfO₂, relaxing the slabs in RPBE at its own volume raised them by 1, 5 and 19% (up to 0.65 eV), which closed under a fifth of that difference. A second search, twice as hard and from another seed, ended over 0.05 eV a cell above or below the first in 3 of 78 plain overlayers, and in 33 of 76 rebuilt layers. Those 33 differed by a median 3% of the mean reaction energy (0.04 eV), and four by over 10%. On the same structures and one k-point, VASP differed from our DFT code by a mean 0.7% in both 173 reaction energies (0.01 eV) and 100 removal energies (0.03 eV). Lower structures can still have been missed. A rebuilt layer's shift of levels depends on the structure that its search ended in, which all the methods share. In 76 such layers a second search moved it by a mean 22% (0.24 eV) in r²SCAN+rVV10, and by up to 2 eV, with a change of sign. It moved 78 plain overlayers' shifts by a mean 4%, and seven of those by 0.05 to 0.5 eV.", "lowest_structure_in_r²SCAN+rVV10": "Back bonds broken in the cell, besides those of the atoms that were exchanged: 0. Added atoms that lie beneath a neighbour: 0. Atoms other than H, N, O, S and halogens that lie over 1.2 Å from the starting places that they best match: 1 Al (up to 1.5 Å). New bonds among the surface's own atoms: 1 Al–O.", "reaction_energies_eV (negative is downhill)": [{"reaction": "O(surface) + 2 HCl(g) → 2 Cl(surface) + H₂O(g)", "mean_from_the_starting_surface": {"r²SCAN+rVV10": -1.67, "RPBE": -2.0, "rev-vdW-DF2": -1.69, "HSE06": -1.67}, "methods_on_its_sign": "they agree"}, {"reaction": "O(surface) + Cl₂(g) → 2 Cl(surface) + 1/2 O₂(g)", "mean_from_the_starting_surface": {"r²SCAN+rVV10": -1.11, "RPBE": -1.45, "rev-vdW-DF2": -0.99, "HSE06": -1.01}, "methods_on_its_sign": "they agree"}], "the_modified_layer": {"about": "All in r²SCAN+rVV10, as means over each group. For the surface's own atoms, two numbers are the values before and after the modification. Bonds are judged by distance. A back bond joins two of the starting surface's atoms, other than H and terminal groups, and counts as broken once it's 25% longer or another atom has gone into it. ICOHP (more negative for a stronger covalent bond, and not a bond energy) and the bond order ICOBI come from our DFT code's own, still provisional projection, and compare only between bonds of the same elements. Bader's charges are left out where their basins are in doubt. Löwdin's depend on the projection, and show only trends.", "added_atoms": [{"atoms": "2 Cl, bonded to 1 Al", "height_over_those_Å": 2.08, "Bader_charge_e": -0.85, "Löwdin_charge_e": -0.32, "Cl–Al": {"length_Å": 2.102, "ICOHP_eV": -7.69, "ICOBI": 0.92}}], "lowest_and_highest_added_atom_over_the_starting_top_Å": [2.66, 2.83], "mean_distance_to_the_nearest_like_added_atom_Å": {"Cl": 3.85}, "the_surface's_atoms": [{"atoms": "2 Al, bonded to 1 Cl of the added atoms", "rise_Å": 0.66, "Bader_charge_e": [2.55, 2.56], "change_of_Löwdin_charge_e": -0.21, "back_bonds_an_atom": {"before": 3.0, "kept": 2.5, "lost_in_the_exchange": 0.5, "new": {"O": 0.5}}, "kept_back_bonds": {"to": "O", "length_Å": [1.687, 1.762], "ICOHP_eV": [-6.94, -5.85], "ICOBI": [0.701, 0.558]}}], "broken_back_bonds_in_the_cell": 0}, "levels_eV": {"about": "The edges are the highest filled and lowest empty levels on the mesh, from the vacuum over the top face. The whole slab's are often states of its untreated back. They are a thin slab's, which may be surface states, and aren't the bulk's ionisation energy or electron affinity.", "edges": {"r²SCAN+rVV10": {"before": {"whole_slab": [-6.65, -1.29]}, "after": {"whole_slab": [-7.36, -2.65]}}, "HSE06": {"before": {"whole_slab": [-7.37, -1.19]}, "after": {"whole_slab": [-8.04, -2.47]}}}, "rise_of_the_vacuum_level_over_the_held_atoms'_potential": {"r²SCAN+rVV10": 1.26, "RPBE": 1.25, "rev-vdW-DF2": 1.21, "HSE06": 1.28}}, "other_structures": {"others_that_r²SCAN+rVV10_relaxed_to_within_0.01_to_0.2_eV_a_cell": 3, "some_with_other_sites_or_bonds (which needn't be the next lowest)": [{"r²SCAN+rVV10_energy_above_this_one_eV_a_cell": 1.38, "added_atoms": "2 Cl bonded to 1 Al. Broken bonds of the surface's own: 3. New ones: 7."}]}, "structure": {"about": "Relaxed in r²SCAN+rVV10, in Cartesian Å, and without its 63 deepest atoms.", "cell": [[12.576, 0.0, 0.0], [-6.288, 10.891, 0.0], [0.0, 0.0, 26.0]], "added": ["Cl 7.19 9.07 11.59", "Cl 3.58 10.39 11.42"], "others": ["Al 6.85 9.24 9.54", "Al 3.59 10.40 9.30", "Al 5.37 1.05 8.84", "Al 0.90 2.62 8.83", "Al 8.97 4.22 8.81", "Al 4.52 5.72 8.80", "Al 0.01 7.28 8.74", "O 5.24 9.81 8.74", "O -2.20 10.82 8.66", "O 2.47 2.01 8.66", "O 5.12 2.70 8.64", "O 0.63 4.28 8.64", "O -4.86 10.46 8.64", "O -0.33 8.93 8.63", "O 1.59 6.70 8.63", "O 3.22 4.65 8.62", "O 7.71 3.11 8.62", "O 6.10 5.15 8.62", "O 6.94 0.46 8.61", "O -2.04 3.61 8.61", "O 4.24 7.38 8.60", "O -0.40 1.57 8.60", "O 2.36 9.37 8.59", "O 8.77 5.90 8.58", "O 9.63 1.08 8.58", "O 6.78 7.83 8.57", "O -1.35 6.27 8.55", "Al 7.21 6.32 7.78", "Al 2.72 7.83 7.78", "Al 8.11 1.55 7.78", "Al 3.60 3.11 7.77", "Al -0.88 4.67 7.76", "Al -0.03 0.07 7.68", "Al -1.70 9.47 7.63", "Al 2.64 0.47 7.57", "Al 10.75 2.07 7.50", "Al 0.98 9.89 7.49", "Al 1.82 5.21 7.49", "Al 6.31 3.65 7.48", "Al 5.39 8.30 7.39", "Al -2.69 6.62 7.26", "O -3.18 9.78 6.55", "O -1.56 7.90 6.52", "O 3.88 1.65 6.51", "O 1.28 8.27 6.50", "O 2.20 3.60 6.49", "O 0.22 5.66 6.49", "O 4.72 4.09 6.48", "O 7.50 4.79 6.48", "O 6.69 2.06 6.48", "O -0.60 3.23 6.48", "O 2.99 6.34 6.48", "O 1.13 0.97 6.47", "O 9.20 2.53 6.47", "O 8.33 7.21 6.47", "O 11.19 0.49 6.46", "O 3.82 8.75 6.45", "O 5.81 6.71 6.45", "O 8.35 0.12 6.44", "O -0.65 10.32 6.44", "O 6.53 9.47 6.43", "O -2.28 5.10 6.41", "Al -4.51 8.84 5.63", "Al 3.59 10.39 5.62", "Al 0.91 2.59 5.60", "Al 5.39 1.07 5.60", "Al 4.49 5.70 5.59", "Al 0.02 7.26 5.58", "Al 8.97 4.11 5.57", "Al 3.59 3.11 5.19", "Al 8.08 1.55 5.18", "Al 2.71 7.78 5.18", "Al 7.19 6.21 5.17", "Al -0.89 4.65 5.16", "Al 12.57 0.00 5.15", "Al -1.81 9.35 5.12"]}, "beyond_DFT": {"method": "The RPA is exact exchange and the random-phase approximation's correlation on PBEsol's orbitals, in our DFT code, as single points without spin on the r²SCAN+rVV10 structures, and rSE adds renormalised single excitations. The slabs have one shifted k-point, or 2×2 where that needed a large correction, and 10 Å or more of vacuum, and the response a cutoff of 200 eV, with our DFT code's own corrections for the mesh and that cutoff. A 2×2 mesh moved three such energies by at most 2%, and six with large corrections by 1 to 22% (about 0.02 eV at most). 400 eV moved three on Si(100) by about 1%. These values haven't been checked against measurements.", "k_mesh": "1×1", "reaction": "O(surface) + 2 HCl(g) → 2 Cl(surface) + H₂O(g)", "mean_from_the_starting_surface_eV": {"RPA": -1.54, "RPA+rSE": -1.39}}, "run_times": ["r²SCAN+rVV10 relaxation of the starting surface in our DFT code, with other functionals' single points (140 atoms): 652 s on 16 vCPUs (AMD EPYC).", "r²SCAN+rVV10 relaxations of a gas in our DFT code, with other functionals' single points, 4 runs (2 to 3 atoms): 93 to 800 s each on 8 vCPUs (AMD EPYC).", "relaxations with the treatment undone, on the learned potential PET-MAD-S (1.6): 198 s on 16 vCPUs (AMD EPYC 9755).", "HSE06 single points in our DFT code, from r²SCAN+rVV10's states, 2 runs (140 to 141 atoms): 32 to 35 s each on one H200.", "basin hopping on the learned potentials PET-MAD-XS and PET-MAD-S (1.6), 3 runs (141 atoms): 1,729 to 2,406 s each on 16 vCPUs (AMD EPYC, Intel Xeon).", "r²SCAN+rVV10 relaxations of a coverage's candidates in our DFT code, with other functionals' single points (141 atoms): 1,168 s on 16 vCPUs (AMD EPYC).", "relaxations with a learned potential, and not DFT, 2 runs (141 atoms): 2 to 3 s each on one shared H100.", "a look for atoms to remove, on the learned potential PET-MAD-S (1.6): 2 s on 16 vCPUs (AMD EPYC).", "the RPA on PBEsol's orbitals, in our DFT code, 2 runs (140 to 141 atoms): 51 to 52 s each on one H200.", "the RPA on PBEsol's orbitals, in our DFT code, 2 runs (2 to 3 atoms): 12 to 14 s each on one H100."]}